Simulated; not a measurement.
{"formula": "BaFe2In9", "space_group": "P6/mmm", "property": "altermagnetism and spin splitting", "method": {"name": "r²SCAN", "program": "dft", "known_error": "Its classing of a given order agreed with a second analysis for all 137 antiferromagnets in our tests, so it is as sure as the calculated order and structure."}, "notes": ["The remaining notes are on the crystal's structure and ground state.", "r²SCAN puts the magnetic metals Cr, Fe and Co too low in energy beside many of their compounds, so one that has been made can seem unstable, most of all where that element is among its competing phases.", "r²SCAN can give a metal moments that are too large, or that the real one lacks, and can choose the wrong order."], "values": {"is_altermagnet": false, "largest_spin_moment_within_a_sphere_μB": 2.33}, "structure": {"cell": {"a": 8.917, "c": 4.264}, "sites": [["Ba", "1a", 0, 0, 0], ["Fe", "2c", "1/3", "2/3", 0], ["In", "3f", 0.5, 0, 0], ["In", "6m", 0.2075, 0.415, 0.5]], "relaxed_in": "r²SCAN", "starting_structure": "a calculated one from the Alexandria database"}, "ground_state": {"method": "r²SCAN", "program": "dft", "energy_above_hull_meV_per_atom": 95, "magnetic_order": "antiferromagnetic"}, "notes_on_the_results": {"notes": ["In the calculated order, spins are parallel out to 4.26 Å, and opposed in 2/3 of the Fe–Fe pairs at 5.15 Å and in 2/3 at 6.68 Å. The real crystal's pattern can be another.", "It isn't an altermagnet, since a translation takes one spin's atoms to the other's, which makes the two spins' bands the same at every k-point. None of the orders that were searched is one."]}}